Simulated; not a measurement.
{"step": "CH2OH* → HCHO* + H*", "face": "NiSi(111)", "about": "Part of a network of reactions for the thermal atomic layer deposition of NiSi on itself. The slab was cut from the crystal at rev-vdW-DF2's lattice (a = 5.156, b = 3.364, c = 5.600 Å), and is 8.2 Å thick, with its lowest 57% of atoms held and Ni and Si outermost. In rev-vdW-DF2 it had the lowest surface energy, by only 1 to 3%, of 39 endings of 9 low-index faces that aren't polar, each in its smallest cell, at chemical potentials midway between those of the film's equilibria with its two neighbouring solids. In rev-vdW-DF2's tests of this slab with Cl, CO and an adatom, a finer k-mesh than the energies' moved an energy of adsorption by up to 0.01 eV (0.8%), a wider cell (where the site was the same) by 0.009 eV (0.7%), and more held layers by 0.03 eV (2.3%), where the percentages are of those energies' mean size.", "method": "Plane-wave PAW DFT in our DFT code. rev-vdW-DF2 made the structures and vibrations, from starts that learned potentials proposed, and r²SCAN+rVV10, optB88-vdW and RPBE are single points on those structures. optB88-vdW is close kin to rev-vdW-DF2, so their agreement shows little, and RPBE has no dispersion, so it binds large fragments too weakly. A star marks what is adsorbed. Each fragment is alone in its cell on a clean face, where a film that grows is crowded and rough. Energies are electronic, with no zero-point energy unless they say so. The slab is Ni42Si48, with its lowest 51 atoms held, in a cell of 1.16 nm² by 25 Å, with a dipole correction. Its k-mesh is 2×2 shifted for structures and 3×3 shifted for energies, which are extrapolated from a Gaussian smearing of 0.2 eV. Each energy had a search for lower electronic states. rev-vdW-DF2's also tested for a magnet, and the other methods have spin only where it found one. Wavenumbers are with the slab held still, so by the reduced mass the stretch of a bond to one of its atoms is too low, by up to about half where that atom is much the lighter. Reactants and products are each at their lowest found, and apart, from runs that aren't among those timed here. Atoms count as bonded within 1.22 times the sum of their covalent radii plus 0.1 Å, and hollows of different stacking aren't told apart.", "search": "The learned potential PET-MAD began 18 scans and 40 guesses with the bonds half made, and refined the lowest, which it also tried at 24 other places. Another learned potential climbed from 32 copies of the lowest tops. DFT tried 2 of the lowest paths, and a lower one may exist. Moves between sites and conformers are taken to be faster than the step. One calculator jumped between all these structures, which is the likely cause of any warning on its trajectory's energy.", "known_errors": ["Against 15 barriers of small molecules on Ru, Rh, Ir and NiAl, derived from measurements (three are those of functionals that match molecular beams, one of them RPBE), the mean absolute error was 0.41 eV (46% of the mean size) in rev-vdW-DF2, 0.50 (55%) in r²SCAN+rVV10, 0.35 (39%) in optB88-vdW and 0.16 (18%) in RPBE. On average rev-vdW-DF2 put the 7 from the gas 0.56 eV (77%) too low, the 5 splittings on the surface 0.29 eV (31%) too low and the 3 recombinations 0.28 eV (22%) too high. In rev-vdW-DF2, 29 differences between them of over 0.2 eV (0.87 on average) were 58% off, and 86% had the right sign. So rev-vdW-DF2 missed our pass mark (0.2 eV and 25%, with differences under 50% off and 85% right in sign). RPBE met it. Trends between faces are barely tested. No measured case had a halogen, a precursor or a large ligand, or was on Mo or a silicide.", "A random 162 steps were searched again on PET-MAD alone, about three times as hard and from another seed. In rev-vdW-DF2 its top was over 0.1 eV lower (about 14% of a typical barrier) in 24, and that much higher in 11. Only 10 of the lower ones were converged saddles that lead to the products, and those were at most 0.5 eV lower.", "As a test of the program alone, VASP made r²SCAN+rVV10 single points on the same structures for 1099 steps of smaller fragments without spin. Its barriers differed from our DFT code's by a mean 0.004 eV (0.6% of their mean size), and by at most 0.03."], "outcome": "The top is a saddle that was converged on DFT's forces, with a negative curvature along its mode. DFT relaxations from its two sides gave the structures before and after it. Those could stop at 0.05 eV/Å, so either may be a shelf and no true minimum.", "top_above_the_reactants_eV": {"rev-vdW-DF2": 0.34, "r²SCAN+rVV10": 0.31, "optB88-vdW": 0.36, "RPBE": 0.45, "range": "0.14 eV, 38% of their mean size (0.05 eV without RPBE)"}, "reaction_energy_eV": {"rev-vdW-DF2": -1.04, "r²SCAN+rVV10": -1.16, "optB88-vdW": -1.11, "RPBE": -1.0, "range": "0.16 eV, 15% of their mean size (0.12 eV without RPBE)", "signs": "agree"}, "rates": {"about": "By transition-state theory, at kT/h over the highest in free energy of the top and the two sides, with no tunnelling, diffusion or count of equivalent paths. Where two fragments meet, a constant is per site, and is to be multiplied by both coverages. The adsorbate's atoms vibrate harmonically on a rigid slab, with imaginary modes and those under 50 cm⁻¹ raised to that, which understates the entropy of what is loosely bound.", "°C": [200, 300, 400], "forward": {"rev-vdW-DF2_zero_point_change_to_the_top_eV": -0.19, "rev-vdW-DF2_prefactor_over_the_top_at_300_°C_per_s": "2.6e+12", "log10_rate_constant_per_s": {"rev-vdW-DF2": [10.7, 11.1, 11.3], "r²SCAN+rVV10": [11.0, 11.3, 11.5], "optB88-vdW": [10.5, 10.9, 11.2], "RPBE": [9.5, 10.1, 10.5], "range": [1.5, 1.2, 1.0], "range_without_RPBE": [0.5, 0.4, 0.3]}}, "backward": {"rev-vdW-DF2_zero_point_change_to_the_top_eV": -0.09, "rev-vdW-DF2_prefactor_over_the_top_at_300_°C_per_s": "5.5e+12", "log10_rate_constant_per_s": {"rev-vdW-DF2": [-1.0, 1.4, 3.1], "r²SCAN+rVV10": [-2.1, 0.6, 2.4], "optB88-vdW": [-2.0, 0.6, 2.4], "RPBE": [-1.9, 0.7, 2.5], "range": [1.1, 0.8, 0.7], "range_without_RPBE": [1.1, 0.8, 0.7]}}}, "in_rev-vdW-DF2": {"apart": {"CH2OH*": "C to 1 Si; O to 1 Si", "HCHO*": "C to 1 Si; O to 1 Si", "H*": "H to 1 Si"}, "along_the_path": {"before": {"eV_against_the_top_on_the_structures_mesh": -0.33, "parting_O4–H5_Å": 0.99, "bonded": "C to 1 Si; O to 1 Si"}, "top": {"eV_against_the_top_on_the_structures_mesh": 0.0, "parting_O4–H5_Å": 1.3, "bonded": "C to 1 Si; O to 1 Si"}, "after": {"eV_against_the_top_on_the_structures_mesh": -0.67, "parting_O4–H5_Å": 2.39, "bonded": "C to 1 Si; O to 1 Si; H to 1 Ni and 1 Si"}}, "at_the_top": {"bonds_to_the_slab_Å": {"C1–Si(s)": [1.94], "O4–Si(s)": [1.81]}, "own_bonds_Å": {"C1–H2": 1.1, "C1–H3": 1.1, "C1–O4": 1.47}, "bader_charge_e": -1.11, "bader_charges_e": {"C1": -0.21, "H2": 0.04, "H3": 0.05, "O4": -1.19, "H5": 0.2}, "work_function_eV": {"clean": 4.92, "with_it": 4.62}, "largest_move_of_a_slab_atom_Å": 0.3, "wavenumbers_cm-1": "1233i 170 239 296 424 543 677 717 848 1014 1174 1195 1387 2950 3010", "structure_Å": "C1 0.00 0.00 1.62; H2 0.11 0.95 2.16; H3 0.23 -0.83 2.30; O4 -1.42 -0.12 1.26; H5 -1.92 0.93 0.67; Si(s) 1.05 -0.03 -0.01; Si(s) -2.01 -1.14 -0.12"}}, "run_times": ["a search for a fragment's poses with the learned potential PET-MAD (95 atoms): 246 s on 16 vCPUs (AMD EPYC).", "a search for a step's saddles with the learned potential PET-MAD (95 atoms): 1,710 s on 16 vCPUs (AMD EPYC).", "rev-vdW-DF2 search for a saddle and its ends in our DFT code, with the learned potential PET-MAD choosing the steps (95 atoms): 675 s on 16 vCPUs (AMD EPYC).", "rev-vdW-DF2 relaxation of a slab in our DFT code (90 atoms): 40 s on 16 vCPUs (AMD EPYC).", "rev-vdW-DF2 single point on a slab in our DFT code, with a search for lower electronic states, 3 runs (90 to 95 atoms): 27 to 383 s each on 16 vCPUs (AMD EPYC).", "r²SCAN+rVV10 single point on a slab in our DFT code, with a search for lower electronic states, 2 runs (90 to 95 atoms): 126 to 241 s each on 16 vCPUs (AMD EPYC).", "optB88-vdW single point on a slab in our DFT code, with a search for lower electronic states, 2 runs (90 to 95 atoms): 44 to 49 s each on 16 vCPUs (AMD EPYC).", "RPBE single point on a slab in our DFT code, with a search for lower electronic states, 2 runs (90 to 95 atoms): 29 to 55 s each on 16 vCPUs (AMD EPYC).", "searches for saddles and their ends with a learned potential, and not DFT (95 atoms): 19 s on one shared H100.", "rev-vdW-DF2 force constants of an adsorbate by finite differences in our DFT code (95 atoms): 603 s on 16 vCPUs (AMD EPYC)."]}